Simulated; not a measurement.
{"formula": "Y2NiAl2", "space_group": "Immm", "property": "optical response and colour of a metal", "method": {"name": "r²SCAN", "program": "dft", "known_error": "In our tests on 21 metals, its reflectance near 633 nm missed the measured one by 4 percentage points in the median, but by 19 to 28 in copper, TiN and AuAl₂, and in an earlier test by 38 in VN."}, "notes": ["The spectrum is that of independent particles, without local fields or spin–orbit coupling. The free electrons' damping isn't calculated, but taken as 0.1 eV. The transitions between bands are smeared by 0.1 eV, and their lifetimes, which would smooth peaks and dips, are left out.", "A reflectance is a flat surface's at normal incidence, and the colour is that of its mirror reflection in daylight. They and ε are means over polarisations. The film is free-standing and has that mean ε, and the sunlight is AM1.5G. The sphere is far smaller than the wavelength, and a value for a range is a mean over photon energy.", "The lowest plasmon is taken as the first energy at which ε₁ rises through zero with an ε₂ under 2, or under 5 if that zero is sharp. The strongest peak of energy loss can lie far higher. Over 8 eV ε₁ often grazes zero, so the plasmon can be many eV wide, and another zero could have counted. Its energy hasn't been tested against measurement."], "structure": {"cell": {"a": 4.197, "b": 5.325, "c": 9.35}, "sites": [["Y", "4i", 0, 0, 0.3021], ["Ni", "2b", 0, 0.5, 0.5], ["Al", "4g", 0, 0.2445, 0]], "relaxed_in": "r²SCAN", "starting_structure": "a calculated one from the Alexandria database"}, "values": {"unscreened_plasma_energy_of_free_electrons_eV": 3.26, "least_unscreened_plasma_energy_over_polarisations_eV": 2.32, "polarisation_of_plasmon_and_onset": "along a", "lowest_plasmon_eV": 13.86, "interband_onset_eV": null, "reflectance_percent": {"450 nm": 45, "550 nm": 52, "633 nm": 51, "650 nm": 51}, "permittivity_at_633_nm": {"ε1": -1.7, "ε2": 16}, "interband_ε2": {"0.5 eV": 45, "0.75 eV": 33, "1 eV": 35, "1.25 eV": 27, "1.5 eV": 20, "2 eV": 16, "3 eV": 9.8, "5 eV": 9.5}, "plasmonic_quality_−ε1/ε2_at_633_nm": 0.1, "colour_CIELAB": {"L*": 76, "a*": -2, "b*": 6, "C*": 6}, "sunlight_absorbed_by_an_opaque_piece_percent": 45, "daylight_through_a_10_nm_film_percent": 32, "width_of_hyperbolic_range_eV": 0.0, "absorption_of_a_small_sphere_in_water_um2_per_um3": {"400 to 700 nm": 19, "700 to 1350 nm": 6.5}, "mean_interband_ε2_from_800_to_2500_nm": 31}, "ground_state": {"method": "r²SCAN", "program": "dft", "energy_above_hull_meV_per_atom": 103, "magnetic_order": "none"}, "notes_on_the_results": {"notes": ["The free electrons' plasma energy is 3.26 eV (4.0 along a, 3.2 along b and 2.3 along c). The plasmon is given for light polarised along a, where the crystal conducts best. That polarisation's ε₁ first rises through zero at 1.74 eV, but with an ε₂ of 12 that is too damped to count as a plasmon. The lowest zero that is sharp, or has little loss, is the plasmon at 13.86 eV.", "Up to 8 eV, the mean ε₂ of the transitions between bands has a local peak of 9.5 at 5.0 eV. For light polarised along a, the ε₂ of the transitions between bands is already over 1 at 0.3 eV, the lowest energy that is looked at, so no onset is given. A clear window, in which it stays under 1 just above the plasmon, is looked for only where the plasmon lies under 5 eV.", "At 633 nm, by axis, ε is 0.24 + 12i along a, −7.4 + 23i along b and 2.1 + 14i along c. Depending on the polarisation, it reflects 45% along a, 63% along b and 46% along c, a contrast of 17 points by the unrounded values.", "The absorption of a small sphere of it in water has no strong, clear peak between 0.5 and 5 eV, but rises to 50 μm² per μm³ by 5 eV. The sphere's plasmon needs ε₁ near −3.5 and a small ε₂.", "From 0.52 eV to 4.38 eV, ε₁ is negative for one polarisation and positive for another, and that is the widest of several such stretches. But to count as hyperbolic it has to be larger in size than ε₂ in both, and no such range is 0.05 eV wide. Within that stretch it comes nearest at 0.76 eV, where ε is −19 + 30i along a, 8.5 + 49i along b and 11 + 26i along c."]}, "run_times": {"this_property": ["r²SCAN single point with independent-particle optics (5 atoms, 648 k-points, 324-point k-mesh for the optics, 71 bands, k·p interpolation between the k-points): 51 s on 4 vCPUs (AMD EPYC)."]}}